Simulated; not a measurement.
{"formula": "C12H8AgN2O4", "space_group": "P2_1/c", "property": "Bader charges", "method": {"name": "r²SCAN+rVV10, with Bader's analysis of the density", "program": "our DFT code", "known_error": "In our tests on over 100 crystals, our DFT code's and VASP's mean charges of an element differed by 0.01 e in the median, and by about 0.3 e at most, in perchlorates, where our DFT code's match a calculation with all the electrons."}, "notes": ["Sites are numbered by element in the order of the structure's list, and are given only where an element's atoms differ by 0.05 e or more.", "A Bader charge is not an oxidation state: in a salt it's usually smaller, and in an alloy it also counts how the atoms share the space.", "Our own script averages the atoms' charges, and gives any maximum of the density on a bond between two like atoms of a non-metal or metalloid to those atoms.", "The remaining notes are on the crystal's structure and ground state.", "Without a U, the gap in r²SCAN+rVV10 of a compound with moments on an open d shell can be several times too narrow.", "r²SCAN+rVV10 can choose the wrong magnetic order, or give one to a crystal that really has none."], "values": {"mean_charges_e": {"Ag": 0.98, "C": 0.46, "O": -1.21, "N": -1.3, "H": 0.12}, "charges_of_unlike_sites_e": {"C1": 0.54, "C2": 1.73, "C3": -0.01, "C4": 0.0, "C5": 0.51, "C6": -0.01, "O1": -1.25, "O2": -1.17}, "mean_basin_volumes_Å3": {"Ag": 16.8, "C": 9.3, "O": 16.6, "N": 13.0, "H": 5.6}}, "structure": {"cell": {"a": 4.938, "b": 7.664, "c": 14.468, "beta": 102.93}, "sites": [["Ag", "2a", 0, 0, 0], ["C", "4e", 0.1532, 0.1863, 0.8294], ["C", "4e", 0.1776, 0.1906, 0.1731], ["C", "4e", 0.2949, 0.2092, 0.2777], ["C", "4e", 0.3806, 0.6447, 0.0772], ["C", "4e", 0.4672, 0.2481, 0.9695], ["C", "4e", 0.4678, 0.6221, 0.1743], ["O", "4e", 0.0077, 0.7094, 0.8676], ["O", "4e", 0.2792, 0.0632, 0.134], ["N", "4e", 0.2372, 0.1657, 0.9231], ["H", "4e", 0.0356, 0.6205, 0.7057], ["H", "4e", 0.1965, 0.5811, 0.0366], ["H", "4e", 0.3539, 0.5389, 0.2127], ["H", "4e", 0.4707, 0.7274, 0.4547]], "relaxed_in": "r²SCAN+rVV10", "starting_structure": "a measured one from the Crystallography Open Database"}, "ground_state": {"method": "r²SCAN+rVV10", "program": "our DFT code", "energy_above_hull_meV_per_atom": 279, "magnetic_order": "antiferromagnetic"}, "notes_on_the_results": {"notes": ["The remaining notes are on the crystal's structure and ground state.", "Its volume ends 5% smaller than in the measured structure from which it began. The calculation leaves out thermal and zero-point expansion."]}, "run_times": {"this_property": ["Our DFT code, r²SCAN+rVV10 single point with Bader charges (54 atoms, 72 k-points, spin-polarised): 2.2 min on 16 vCPUs (AMD EPYC)."]}}